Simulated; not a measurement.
{"formula": "Zn2(BO3)(OH)", "space_group": "P2_1", "property": "piezoelectric response", "method": {"name": "r²SCAN, from the Berry phases and stresses of strained cells, the Born charges and the vibrations at Γ, at 0 K", "program": "dft", "known_error": "In our tests of r²SCAN on three crystals like wurtzite, d₃₃ was 2 to 20% from the measured one, and a soft crystal's coefficients, or those whose electrons' and atoms' parts largely cancel, can be much further off."}, "notes": ["The H nuclei's zero-point motion is left out, and can change the response greatly where a hydrogen bond is short or a group of atoms turns easily.", "The coefficients are the independent ones of one domain, in Voigt's notation, with x along a and y in the plane of a and b. e is for a held strain, and d for a free crystal. Both change sign in the inverted crystal.", "The remaining notes are on the crystal's structure and ground state.", "The gap in r²SCAN is typically 20 to 30% too narrow, by our tests."], "structure": {"cell": {"a": 5.668, "b": 4.922, "c": 6.808, "beta": 98.31}, "sites": [["Zn", "2a", 0.0572, 0, 0.1454], ["Zn", "2a", 0.4273, 0.5171, 0.6277], ["H", "2a", 0.0208, 0.6783, 0.5345], ["B", "2a", 0.3268, 0.5021, 0.2078], ["O", "2a", 0.0822, 0.5174, 0.6089], ["O", "2a", 0.1553, 0.6375, 0.0816], ["O", "2a", 0.3456, 0.2243, 0.1922], ["O", "2a", 0.4719, 0.6376, 0.3549]], "relaxed_in": "r²SCAN", "starting_structure": "a calculated one from the Open Quantum Materials Database"}, "values": {"largest_longitudinal_e_C_per_m2": 0.78, "largest_longitudinal_d_pC_per_N": 8.5, "largest_shear_d_pC_per_N": 14.5, "size_of_hydrostatic_d_pC_per_N": 13.2, "largest_longitudinal_g_mV_m_per_N": 167, "largest_thickness_coupling_k2_percent": 8.2, "largest_shear_thickness_coupling_k2_percent": 3.4, "largest_clamped_film_e31f_C_per_m2": 0.48, "largest_harvesting_figure_GPa": 4.6, "e_C_per_m2": {"e14": 0.16, "e16": 0.02, "e21": -0.15, "e22": -0.78, "e23": -0.18, "e25": 0.05, "e34": 0.12, "e36": 0.12}, "d_pC_per_N": {"d14": 10.9, "d16": -8.1, "d21": 1.5, "d22": -6.0, "d23": -8.7, "d25": 10.2, "d34": 2.1, "d36": 2.0}, "elastic_constants_GPa": {"C11": 54.8, "C12": 31.4, "C13": 19.4, "C22": 137, "C23": 10.2, "C33": 43.8, "C44": 33.4, "C55": 26.8, "C66": 30.9, "C15": 12.5, "C25": 7.7, "C35": 22.9, "C46": 24.9}}, "ground_state": {"method": "r²SCAN", "program": "dft", "energy_above_hull_meV_per_atom": 9, "magnetic_order": "none"}, "notes_on_the_results": {"notes": ["The longitudinal e is largest in size along b, at −0.78 C/m². Of that, +0.33 comes from the electrons with the atoms held, and −1.11 from the atoms' shifts.", "A plate's most nearly longitudinal thickness vibration has a coupling k² of up to 8.2%, with the plate's normal along b. Along it, the static permittivity with the cell held is 5.6, and the stiffness against stretching is 137 GPa. A shear thickness vibration's k² is up to 3.4%, with the normal along (x, y, z) = (0.60, 0.79, 0.13). Its motion is along (x, y, z) = (0.56, −0.49, 0.67), with an e of 0.26 C/m² in size and a stiffness at zero field of 39.8 GPa. The static permittivity along that normal is 5.5.", "In a film that its substrate holds in the plane, the transverse coefficient e₃₁,f, which is the charge on its faces for a stretch in the plane, is up to 0.48 C/m² in size, with the film's normal along (x, y, z) = (0.48, 0.55, 0.68). With that normal, e₃₁,f is −0.48 C/m² for a stretch along (x, y, z) = (−0.27, 0.83, −0.49), against −0.10 for one across that. Of the −0.48, +0.36 comes from the electrons with the atoms held, and −0.84 from the atoms' shifts. The harvesting figure e₃₁,f²/ε is up to 4.6 GPa, with the normal along (x, y, z) = (0.49, 0.55, 0.67), where the film's relative permittivity is 5.7.", "In size, the largest longitudinal d is 8.5 pC/N, along (x, y, z) = (−0.50, 0.70, 0.50). The largest voltage coefficient g of a plate with electrodes on its faces, which is d over the free crystal's permittivity, both along its normal, is 167 mV m/N, along (x, y, z) = (−0.54, 0.66, 0.52). The largest shear coefficient of any cut is 14.5 pC/N in size, with the field along b, and the shear in the plane normal to the field. The hydrostatic coefficient, which is the polarisation that an equal pressure on all sides gives, is 13.2 pC/N in size. For a field along the polar axis, in whichever sense gives the larger result, the least of the three principal strain coefficients is −3.6 pC/N."]}, "run_times": {"this_property": ["r²SCAN DFPT Γ-point phonons, permittivity and Born charges with their ground state (16 atoms, 48 k-points, further k-points of its own for the field's response): 36 s on 16 vCPUs (AMD EPYC).", "r²SCAN single point with Berry-phase polarisation, 9 runs (16 atoms, 100 k-points): 15 to 26 s each on 4 vCPUs (AMD EPYC), summing to 3.0 min.", "Together these used 22 vCPU-minutes."]}}